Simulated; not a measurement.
{"formula": "Mg6GaBi", "space_group": "Amm2", "property": "Bader charges", "method": {"name": "r²SCAN, with Bader's analysis of the density", "program": "our DFT code", "known_error": "In our tests on over 100 crystals, our DFT code's and VASP's mean charges of an element differed by 0.01 e in the median, and by about 0.3 e at most, in perchlorates, where our DFT code's match a calculation with all the electrons."}, "notes": ["Sites are numbered by element in the order of the structure's list, and are given only where an element's atoms differ by 0.05 e or more.", "A Bader charge is not an oxidation state: in a salt it's usually smaller, and in an alloy it also counts how the atoms share the space.", "Our own script averages the atoms' charges, and gives any maximum of the density on a bond between two like atoms of a non-metal or metalloid to those atoms.", "Electrons between the atoms, as in an electride, count as an atom's unless the density has a maximum there.", "The values leave out spin–orbit coupling."], "values": {"mean_charges_e": {"Mg": 1.13, "Ga": -2.32, "Bi": -2.34}, "charges_of_unlike_sites_e": {"Mg1": 0.99, "Mg2": 1.02, "Mg3": 1.21, "Mg4": 1.17}, "mean_basin_volumes_Å3": {"Mg": 11.2, "Ga": 42.9, "Bi": 49.7}, "electrons_outside_the_atoms_per_formula_unit": 2.11}, "structure": {"cell": {"a": 5.186, "b": 6.194, "c": 11.259}, "sites": [["Mg", "2a", 0, 0, 0], ["Mg", "2b", 0.5, 0, 0.1654], ["Mg", "4d", 0, 0.2472, 0.2478], ["Mg", "4e", 0.5, 0.2444, 0.423], ["Ga", "2a", 0, 0, 0.4696], ["Bi", "2b", 0.5, 0, 0.674]], "relaxed_in": "r²SCAN", "starting_structure": "a calculated one from the Materials Project"}, "ground_state": {"method": "r²SCAN", "program": "our DFT code", "energy_above_hull_meV_per_atom": 127, "magnetic_order": "none"}, "notes_on_the_results": {"notes": ["The density has maxima away from the nuclei, whose 2.11 electrons per formula unit belong to no atom.", "The basins leave out 12% of the cell, where the density is under 0.001 electrons per bohr³ or belongs to no atom."]}, "run_times": {"this_property": ["Our DFT code, r²SCAN single point with Bader charges (8 atoms, 504 k-points): 29 s on 4 vCPUs (AMD EPYC)."]}}